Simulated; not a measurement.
{"formula": "In12Ga4Rh2O15", "space_group": "Pmn2_1", "property": "band gap", "method": {"name": "HSE06, without phonons or spin–orbit coupling, but for the values that name the coupling", "program": "dft", "known_error": "In our tests on 13 compounds of Ru, Rh or Os without moments, to which it gave under 2.3 eV, HSE06's gap was always wider than the measured one, by 0.35 eV on average."}, "notes": ["HSE06's band edges were sought on its k-mesh, at points where the ground state's bands lie at or near their edges, and where its own levels pointed to a narrower gap. So a place that symmetry doesn't fix is usually taken from those bands, and is only rough.", "Coordinates of k are in the reciprocal axes of the conventional cell."], "structure": {"cell": {"a": 7.455, "b": 6.765, "c": 19.618}, "sites": [["In", "2a", 0, 0.0064, 0], ["In", "2a", 0, 0.2915, 0.2355], ["In", "2a", 0, 0.4789, 0.4837], ["In", "2a", 0, 0.8023, 0.252], ["In", "4b", 0.2293, 0.2246, 0.6209], ["In", "4b", 0.2352, 0.277, 0.8733], ["In", "4b", 0.2421, 0.7678, 0.865], ["In", "4b", 0.2504, 0.269, 0.1068], ["Ga", "2a", 0, 0.034, 0.7639], ["Ga", "2a", 0, 0.5155, 0.7371], ["Ga", "2a", 0, 0.5244, 0.9922], ["Ga", "2a", 0, 0.9866, 0.4912], ["Rh", "2a", 0, 0.0186, 0.1344], ["Rh", "2a", 0, 0.4896, 0.3498], ["O", "2a", 0, 0.0886, 0.6734], ["O", "2a", 0, 0.2137, 0.546], ["O", "2a", 0, 0.2891, 0.941], ["O", "2a", 0, 0.3184, 0.8014], ["O", "2a", 0, 0.7427, 0.933], ["O", "2a", 0, 0.7452, 0.7882], ["O", "2a", 0, 0.7588, 0.5487], ["O", "4b", 0.1908, 0.4998, 0.6768], ["O", "4b", 0.214, 0.522, 0.039], ["O", "4b", 0.2161, 0.9847, 0.4452], ["O", "4b", 0.2344, 0.0306, 0.8042]], "relaxed_in": "r²SCAN", "starting_structure": "a guess, made by putting other elements into another crystal's structure, and relaxing or resizing it with learned potentials"}, "values": {"band_gap_eV": 2.39, "gap_type": "indirect", "valence_top_at": "near k = (0.31, 0.02, 0)", "conduction_bottom_at": "Γ", "least_direct_gap_eV": 2.46, "least_direct_gap_at": "Γ", "band_gap_with_spin_orbit_eV": 2.39}, "ground_state": {"method": "r²SCAN", "program": "dft", "energy_above_hull_meV_per_atom": 0, "band_gap_eV": 1.95, "magnetic_order": "none"}, "notes_on_the_results": {"notes": ["At their nearest, the two edges' k-points lie 0.26 Å⁻¹ apart.", "Spin–orbit coupling doesn't change the gap in r²SCAN on this structure, and so is taken not to change HSE06's."]}, "run_times": {"this_property": ["HSE06 single point with band energies (66 atoms, 9 k-points, bands at 3 k-points): 2.0 min on 32 vCPUs (Intel Xeon).", "r²SCAN+SOC single point with band energies (66 atoms, 12 k-points, with a search for the band edges over many further k-points): 25 min on 16 vCPUs (Intel Xeon).", "Together these used 7.9 vCPU-hours.", "Of these, the runs added for a study of the band edges with spin–orbit coupling (methods run: r²SCAN+SOC) used 6.8 vCPU-hours.", "A calculation may also rest on runs that weren't added for it."]}}